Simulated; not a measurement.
{"formula": "SrCa3Hf4O12", "space_group": "Pm", "property": "point defect", "of": {"defect": "La on Sr's site"}, "method": {"name": "HSE06 supercell at one k-point, with the atoms held where r²SCAN left them after a search in PBEsol, and corrected for its size", "program": "VASP 6.6.1, with our DFT code for the band gap and the permittivities, and pydefect 0.10.1 for the correction"}, "notes": ["Charges from +1 to −1 were calculated, in a supercell of 80 atoms whose images lie 11.2 Å apart. There, at one mean-value k-point, away from Γ, VASP relaxed eleven defect structures with PBEsol, and then, with r²SCAN, the best at each charge that the defect held. A relaxation stops, often at its first step in the second functional, once it is predicted to gain under 4 meV more in the first or 8 meV in the second, and that gain is counted. One that runs out of steps may have up to 50 meV left. The size correction (after Kumagai and Oba) uses a static permittivity of 24 to 37 by axis.", "Where La has a partly filled d or f shell, its levels are less sure, since its structures and spins come from semilocal functionals, and a hybrid too can misplace such a shell.", "This La has its usual valence at a charge of +1, so at −1 the last electrons may be trapped on the host's atoms beside it. Only the nearest neighbours are listed, so longer bonds may be left out.", "The remaining notes are on the crystal's structure and ground state.", "The gap in r²SCAN is typically 20 to 30% too narrow, by our tests."], "caution": "Some of these results are doubtful; see the notes after them.", "structure": {"cell": {"a": 5.61, "b": 8.022, "c": 5.752, "beta": 89.91}, "sites": [["Sr", "1a", -0.0015, 0, -0.0039], ["Ca", "1a", 0.4754, 0, 0.5063], ["Ca", "1b", 0.4986, 0.5, 0.415], ["Ca", "1b", 0.9782, 0.5, 0.9064], ["Hf", "2c", 0.4884, 0.2531, 0.9591], ["Hf", "2c", 0.9896, 0.2522, 0.4565], ["O", "1a", 0.5664, 0, 0.9201], ["O", "1a", 0.8894, 0, 0.4405], ["O", "1b", 0.0891, 0.5, 0.4894], ["O", "1b", 0.3858, 0.5, 1.0015], ["O", "2c", 0.1965, 0.2093, 0.7491], ["O", "2c", 0.2914, 0.1982, 0.2582], ["O", "2c", 0.6947, 0.3063, 0.6648], ["O", "2c", 0.7904, 0.3024, 0.1591]], "relaxed_in": "r²SCAN", "starting_structure": "a calculated one from the Materials Project"}, "values": {"host_band_gap_eV": 6.07, "stable_charges": null, "transition_levels": [{"charges": "+1/-1", "above_valence_band_eV": null, "below_conduction_band_eV": null}]}, "ground_state": {"method": "r²SCAN", "program": "our DFT code", "energy_above_hull_meV_per_atom": 8, "magnetic_order": "none"}, "notes_on_the_results": {"notes": ["VASP then ran HSE06 on four of the defect's structures and on the perfect cell, with the atoms held. Those are the states that were stable in r²SCAN or might become so, with any other spin that lay lowest in PBEsol but that neither of the two could hold, and the hybrid hasn't tested any other charge. The valence-band top is the perfect cell's highest level, moved by r²SCAN's step from its k-point to the true top, and the gap of 6.1 eV is HSE06's by our DFT code. These values leave out spin–orbit coupling, which narrows the ground state's gap by 0.08 eV.", "The study in r²SCAN has these doubts. At a charge of 0 the electron settles on La, whose empty 4f levels r²SCAN puts too low, so that charge's energy and levels aren't settled. The hybrid ran only on its structures, so a level beside a charge of 0 isn't settled here either.", "As the Fermi level rises through the gap, the defect's charge seems to go from +1 to −1. (+1/−1) isn't settled: at a charge of 0, the study in r²SCAN, with self-interaction taken out, traps its electron, and the hybrid binds it less than that study does, and by under 0.6 eV if at all, on a structure from that study. Whatever that state's energy, the charges +1 and −1 cross 6.03 eV above the valence-band top and 0.04 eV below the conduction-band bottom, so the donor level is at least that deep. The charge of −1 may not be stable at all, since the state at a charge of 0 may lie lower.", "Counting from the valence-band top, the study from r²SCAN's energies, in the same gap, has (+1/0) at 5.45 eV. That study's energy at a charge of 0 isn't plain r²SCAN's, whose self-interaction tends to spread a carrier. The trapped electron's energy is taken from its orbital, as calculated in the same structure without that carrier. Not all of that study's levels are settled.", "At a charge of +1, it has 8 O at 2.40 to 2.80 Å, where Sr had 8 O at 2.46 to 2.85 Å. At a charge of −1, it has 8 O at 2.45 to 2.98 Å, where Sr had 8 O at 2.46 to 2.85 Å, and lies 0.3 Å off the site.", "With self-interaction taken out, the study in r²SCAN traps an electron 0.62 eV from the conduction-band bottom, at a charge of 0. Methods can differ by half an eV or more on such a carrier, even on one structure.", "These further numbers aren't settled. A state at a charge of 0 isn't counted, since a carrier is bound less than in r²SCAN with its self-interaction taken out. If it is counted, then by HSE06's own states, at +1, 0 and −1, the metastable (+1/0) lies 0.00 eV below the conduction-band bottom.", "No starting structure put a second electron into the first one's distortion, so a state with two may lie lower than any here, which would deepen its level or add one.", "HSE06 often makes so wide a gap too narrow, by a few tenths of an eV or, in the widest, by over 2 eV, so levels may lie further from one edge or both than is given, and one just inside the true gap may be missed."], "on_the_method": {"known_error": "Twenty donors' levels were 0.13 eV from measured ones on average, but the eight deeper than 0.1 eV were 0.3 off and the worst 1.2."}}, "run_times": {"this_property": ["Our DFT code, r²SCAN single point (20 atoms, 36 k-points): 23 s on 4 vCPUs (Intel Xeon).", "Our DFT code, HSE06 single point with band energies (20 atoms, 24 k-points, bands at 1 k-point): 90 s on 16 vCPUs (Intel Xeon).", "Our DFT code, r²SCAN single point with band energies (20 atoms, 84 k-points, bands at 4 k-points): 39 s on 4 vCPUs (Intel Xeon).", "Our DFT code, r²SCAN DFPT Γ-point phonons, permittivity and Born charges with their ground state (20 atoms, 36 k-points, further k-points of its own for the field's response): 93 s on 16 vCPUs (AMD EPYC).", "pydefect, finite-size charge corrections, 18 runs: 2 to 4 s each on 4 vCPUs (AMD EPYC), summing to 41 s.", "Its runs, timed or not, include those on the perfect crystal, and the semilocal search for the defect's structures."]}}